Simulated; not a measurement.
{"formula": "RbMnCl3", "space_group": "Pm-3m", "property": "relaxed structure and formation energy", "method": {"name": "r²SCAN+U (U = 1.7 eV on Mn)", "program": "dft", "known_error": "On oxides and halides with a U in our tests, it missed measured formation enthalpies by 0.03 eV per atom and volumes by 1% on average. Its competing phases and elements may have used one too. Put on one zero, their energies agreed within 0.13 meV per atom in nine of ten, but about one magnetic run in fifty ended in another state."}, "notes": ["A learned potential took the relaxation's first steps, and DFT finished it. No distortion of lower symmetry was looked for, except any that an order of spins or orbitals brings, so the crystal may be unstable against one.", "The hull is built from a list of measured and predicted phases of these elements, in the same method. Most of those were relaxed by a learned potential and then loosely by DFT, which in a few left the potential's cell as it was.", "The energies of the metals with a U, and of O₂, F₂ and Cl₂, each have a shift that is fitted to measured formation enthalpies.", "The formation energy is relative to bcc Rb, Mn's fitted energy and Cl₂'s fitted energy.", "Its gap is called direct or indirect in the zone of the magnetic cell, which is twice as large as the crystal's primitive cell and folds its bands.", "In our tests on five chlorides and bromides, the gap in r²SCAN with a U was up to 1.5 eV too narrow.", "r²SCAN+U can choose the wrong magnetic order, or give one to a crystal that really has none."], "structure": {"cell": {"a": 5.071}, "sites": [["Rb", "1a", 0, 0, 0], ["Mn", "1b", 0.5, 0.5, 0.5], ["Cl", "3c", 0, 0.5, 0.5]], "relaxed_in": "r²SCAN+U (U = 1.7 eV on Mn)", "before_relaxation": {"source": "a calculated one from the Materials Cloud three-dimensional crystals database, as copied in the data set Massive Atomic Diversity", "space_group": "Pm-3m", "cell": {"a": 4.987}, "sites": [["Rb", "1a", 0, 0, 0], ["Mn", "1b", 0.5, 0.5, 0.5], ["Cl", "3c", 0, 0.5, 0.5]]}}, "values": {"formation_energy_eV_per_atom": -1.922, "energy_above_hull_meV_per_atom": 0, "band_gap_eV": 4.68, "gap_is_direct": false, "least_direct_gap_eV": 4.85, "density_g_per_cm3": 3.14, "volume_Å3_per_atom": 26.08, "magnetic_order": "antiferromagnetic", "kind_of_order_is_decided_in_this_method": true, "net_moment_μB_per_formula_unit": 0.0, "dimensions_of_bonding": 3, "is_polar": false, "nearest_neighbours_Å": {"Mn–Cl": 2.54, "Rb–Cl": 3.59}, "neighbours": {"Rb": "12 Cl at 3.59 Å [RbCl₁₂ cuboctahedron]", "Mn": "6 Cl at 2.54 Å [MnCl₆ octahedron]", "Cl": "2 Mn at 2.54 Å (180° apart) and 4 Rb at 3.59 Å"}, "lowest_mixture_of_other_formulas": [{"formula": "Rb4Mn3Cl10", "space_group": "I4/mmm", "share_of_atoms": 0.85, "formation_energy_eV_per_atom": -1.964, "structure_is_from": "Alexandria"}, {"formula": "MnCl2", "space_group": "R-3m", "share_of_atoms": 0.15, "formation_energy_eV_per_atom": -1.637, "structure_is_from": "the Materials Project"}], "energy_above_that_mixture_meV_per_atom": -7}, "measured": ["Measured on RbMnCl3 (hexagonal, hexagonal BaTiO3 type, P63/mmc): density 3.107 g/cm³ (X-ray density).", "Measured on RbMnCl3 (hexagonal, hexagonal BaTiO3 type, P63/mmc): density 3.09 g/cm³ (pycnometry).", "Measured on RbMnCl3 (hexagonal, hexagonal BaTiO3 type, P63/mmc): formation enthalpy -224.7 kcal/mol (298 K, solution calorimetry).", "Measured on RbMnCl3 (hexagonal, hexagonal BaTiO3 type, P63/mmc): formation enthalpy -224.7 kcal/mol, or -1.949 eV/atom (298 K, solution calorimetry)."], "notes_on_the_results": {"notes": ["Through its 6 Cl, Mn shares corners with 6 Mn (Mn–Cl–Mn 180°). That count leaves out Rb.", "Another structure of this formula, one from the Materials Project in space group P6_3/mmc, is level with the crystal, and its volume is about 2% larger.", "Occupations of the d shells' natural orbitals, out of 1 for each spin, with U = 1.7 eV on Mn: Mn, majority 1.00 × 3, 0.99 × 2 and minority 0.10 × 2, 0.03 × 3."]}, "run_times": {"relaxation_and_ground_state": ["r²SCAN+U single point, 8 runs (spin-polarised): from 5 s (5 atoms, 5×5×5 k-mesh) to 8 s (10 atoms, 6×6×6 k-mesh) on 4 vCPUs (AMD EPYC), summing to 50 s.", "r²SCAN+U relaxation (5 atoms, 5×5×5 k-mesh, spin-polarised, 4 steps): 6 s on 4 vCPUs (AMD EPYC).", "r²SCAN+U single point with band energies, 2 runs (10 atoms, 6×6×6 k-mesh, spin-polarised): 10 s (bands at 8 k-points) and 14 s (bands at 20 k-points) on 4 vCPUs (AMD EPYC).", "Together these used 5.3 vCPU-minutes."]}}